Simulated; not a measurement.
{"formula": "AuSn", "space_group": "P6_3/mmc", "property": "dilute substitutional solute", "of": {"solute": "Ti"}, "method": {"name": "r²SCAN supercell, relaxed in a fixed cell and corrected for its strain", "program": "dft", "known_error": "In pure non-magnetic metals, plain r²SCAN missed 22 measured heats of solution by 0.13 eV on average and up to 0.5, 32 changes of volume by 0.6 Å³ and up to 3.8, with transition metals' the worst, and 18 bindings with a vacancy by 0.07 eV and up to 0.2, and all three heats at saturation were 0.3 to 0.7 eV too high; no compound was checked."}, "notes": ["One atom of Ti took the place of one of Au or Sn in a supercell of 48 atoms that repeats every 10.4 Å, and the atoms were relaxed in the fixed cell. Each of two unlike sites was calculated.", "No site between the atoms was calculated. Each relaxation kept its starting symmetry, so a lower form with less would have been missed. Zero-point motion and the entropy of vibrations are left out.", "The values leave out spin–orbit coupling."], "structure": {"cell": {"a": 4.355, "c": 5.602}, "sites": [["Au", "2a", 0, 0, 0], ["Sn", "2c", "1/3", "2/3", 0.25]], "relaxed_in": "r²SCAN", "starting_structure": "a measured one from the Crystallography Open Database"}, "values": {"replaces": "Au", "heat_of_solution_from_its_element_eV": -0.18, "chemical_potential_of_the_replaced_atom_for_that_heat_from_its_element_eV": -0.21, "heat_of_solution_at_saturation_eV": 0.86, "change_of_volume_Å3_per_solute_atom": -3.3}, "ground_state": {"method": "r²SCAN", "program": "dft", "energy_above_hull_meV_per_atom": 0, "magnetic_order": "none"}, "notes_on_the_results": {"notes": ["Its heat of solution on Au is −0.18 eV, counted from ω-Ti (space group P6/mmm, lower in r²SCAN than its usual form), so dissolving it gives off heat. That is for the growth of the host that favours the solute most, with a chemical potential, counted from the element at 0 K, of −0.21 eV for Au, in equilibrium with solid Au₂Sn₃ from our own calculations. It would be 0.03 eV on Sn, in the growth that favours each. At saturation the heat on Au is 0.86 eV, with chemical potentials, counted from the elements at 0 K, of −1.04 eV for Ti and −0.21 eV for Au, in equilibrium with solid Au₂Sn₃ from our own calculations and solid TiAu₂ from the Materials Project. The higher that is, the less dissolves.", "Relaxing moves the nearest atoms: 2 Au by 0.10 Å inwards on average; 6 Sn by under 0.01 Å on average. By the cell's stress and the host's bulk modulus, each atom of Ti would shrink the crystal by 3.3 Å³, or 14% of a mean atom's volume. The Ti has next to no moment."]}, "run_times": {"this_property": ["Choice of a supercell: 3 s on 16 vCPUs (Intel Xeon).", "r²SCAN single point, 3 runs (4 atoms, 1,536 k-points): 12 to 15 s each on 4 vCPUs (AMD EPYC), summing to 41 s.", "r²SCAN single point, 4 runs (48 atoms): from 48 s (3×3×3 k-mesh, spin-polarised) to 3.5 min (128 k-points, spin-polarised) on 16 vCPUs (AMD EPYC), summing to 6.7 min.", "r²SCAN relaxation in a fixed cell, 5 runs (48 atoms, 3×3×3 k-mesh): from 21 s (5 steps) to 1.9 min (spin-polarised, 4 steps) on 16 vCPUs (AMD EPYC), summing to 4.8 min.", "Together these used 3.1 vCPU-hours.", "Its runs, timed or not, include those on the perfect crystal, but not any shared ones behind its elements' energies and its competing phases."]}}